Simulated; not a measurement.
{"formula": "TlHPO3", "space_group": "P2_1/c", "property": "band gap", "method": {"name": "HSE06, without phonons or spin–orbit coupling, but for the values that name the coupling", "program": "dft", "known_error": "In our tests on 56 compounds of Tl, Pb or Bi, HSE06 without spin–orbit coupling missed the measured gap by 0.5 eV on average, and was usually too wide."}, "notes": ["HSE06's band edges were sought on its k-mesh, at points where the ground state's bands lie at or near their edges, and where its own levels pointed to a narrower gap. So a place that symmetry doesn't fix is usually taken from those bands, and is only rough.", "The change that spin–orbit coupling makes to the gap is from HSE06 made self-consistent with it.", "In our tests on 16 gaps under 4 eV, HSE06 with the coupling was 0.2 eV narrower than measured on average, and it can be 1 eV narrower in an ionic crystal.", "Coordinates of k are in the reciprocal axes of the conventional cell."], "structure": {"cell": {"a": 5.602, "b": 8.443, "c": 7.788, "beta": 95.3}, "sites": [["Tl", "4e", 0.0299, 0.2428, 0.0932], ["H", "4e", 0.4506, 0.6466, 0.693], ["P", "4e", 0.4789, 0.5508, 0.127], ["O", "4e", 0.2184, 0.5407, 0.1604], ["O", "4e", 0.3578, 0.5553, 0.741], ["O", "4e", 0.4075, 0.2146, 0.3706]], "relaxed_in": "r²SCAN", "starting_structure": "a calculated one from the Materials Project"}, "values": {"band_gap_eV": 4.49, "gap_type": "indirect, but nearly direct", "valence_top_at": "near k = (0, 0.25, 0)", "conduction_bottom_at": "Γ", "least_direct_gap_eV": 4.51, "least_direct_gap_at": "near k = (0, 0.17, 0)", "band_gap_with_spin_orbit_eV": 4.28, "least_direct_gap_with_spin_orbit_eV": 4.3}, "ground_state": {"method": "r²SCAN", "program": "dft", "energy_above_hull_meV_per_atom": 39, "band_gap_eV": 3.78, "band_gap_with_spin_orbit_eV": 3.55, "magnetic_order": "none"}, "notes_on_the_results": {"notes": ["At their nearest, the two edges' k-points lie 0.19 Å⁻¹ apart."]}, "run_times": {"this_property": ["HSE06 single point with band energies, 2 runs (24 atoms): 25 s (16 k-points, bands at 6 k-points) and 47 s (12 k-points, bands at 3 k-points) on 16 vCPUs.", "HSE06+SOC single point with band energies (24 atoms, 12 k-points, bands at 3 k-points): 91 s on 32 vCPUs (AMD EPYC).", "Together these used 68 vCPU-minutes."]}}